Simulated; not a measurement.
{"formula": "GdTiGe", "space_group": "P4/nmm", "property": "magnetic moments under pressure", "method": {"name": "r²SCAN, from cells of slightly less and more volume with the shape and atoms relaxed, at 0 K", "program": "dft", "known_error": "In our tests of r²SCAN on three strongly magnetic metals, the net moment's fall with pressure was within 12% of the measured one in two of them, but three times too small in YFe₂, and in 29 crystals whose d ln m/d ln V was 1 or more, another meta-GGA found no magnetic order in half, and typically differed by a factor of two in the rest."}, "notes": ["The remaining notes are on the crystal's structure and ground state.", "A real form can lie above another if it is made at high pressure or temperature. DFT can also misrank two forms, as r²SCAN puts rutile above anatase, and hcp Co above bcc.", "r²SCAN can give a metal moments that are too large, or that the real one lacks, and can choose the wrong order."], "values": {"log_moment_slope_with_log_volume": 0.14, "hydrostatic_bulk_modulus_GPa": 86.2}, "structure": {"origin_choice": 2, "cell": {"a": 4.047, "c": 7.859}, "sites": [["Gd", "2c", 0.25, 0.25, 0.3524], ["Ti", "2a", 0.75, 0.25, 0], ["Ge", "2c", 0.25, 0.25, 0.7677]], "relaxed_in": "r²SCAN", "starting_structure": "a measured one from the Crystallography Open Database"}, "ground_state": {"method": "r²SCAN", "program": "dft", "energy_above_hull_meV_per_atom": 6, "magnetic_order": "antiferromagnetic"}, "notes_on_the_results": {"notes": ["With 2% less and more volume (steps of 0.02 in ln V), and the shape and atoms relaxed, in the same magnetic order, the pressure changes by +1.80 and −1.65 GPa, which is a bulk modulus of 86.2 GPa. Each 1% of volume changes a by 0.32% and c by 0.36%.", "The integral of the spin density's size, which is 2.99 μB per atom, changes by −0.28% when squeezed and by +0.29% when stretched, so d ln m/d ln V is 0.14.", "The remaining notes are on the crystal's structure and ground state.", "The crystal lies 6 meV per atom above another structure of this formula, a measured one (COD 1522160) in space group I4/mmm."]}, "run_times": {"this_property": ["r²SCAN relaxation in a fixed cell, 5 runs (12 atoms, 324 k-points, spin-polarised): from 25 s (1 step) to 45 s (4 steps) on 16 vCPUs (AMD EPYC), summing to 3.1 min."]}}